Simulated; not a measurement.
{"material": "amorphous Al₅₆Si₂₆Hf₁₈ oxynitride with 50% N", "nominal_atomic_percent": {"Al": 23.57, "Hf": 7.58, "N": 28.96, "O": 28.96, "Si": 10.94}, "how_its_cells_were_made": "The learned potential PET-MAD-S 1.6 cooled 6 melts of about 101 atoms (starting temperature 3700 to 4400 K) at 81 to 97 K/ps, with its pressure corrected to DFT's, to 45% of their starting temperature, and then to 300 K in a few ps. VASP, in r²SCAN+rVV10 without spin, then relaxed each glass's atoms and volume at 0 K. Springs kept the hot anions from pairing. So fast a quench leaves more disorder than a real glass has, and the composition may really crystallise or unmix.", "cell": "Number 2 of 6. One cell's values scatter about the glass's.", "atoms_in_the_cell": {"Al": 25, "Hf": 7, "N": 29, "O": 30, "Si": 11}, "structure": {"method": "A learned potential's quench, last relaxed in r²SCAN+rVV10 by our DFT code.", "cubic_cell_side_angstrom": 10.567, "positions_angstrom": {"Al": [[9.13, 8.2, 4.4], [6.9, 4.83, 8.7], [10.06, 8.96, 1.57], [2.57, 6.76, 6.58], [3.19, 5.19, 3.77], [8.93, 0.52, 6.95], [4.76, 2.1, 3.88], [3.86, 10.48, 7.28], [7.95, 2.39, 9.09], [10.39, 1.33, 2.53], [8.56, 8.33, 7.33], [0.73, 2.05, 8.24], [5.63, 3.94, 1.91], [3.88, 2.66, 6.7], [7.14, 8.55, 2.02], [1.5, 3.62, 0.3], [1.55, 0.47, 0.33], [0.15, 5.53, 5.24], [6.5, 9.9, 4.87], [0.87, 9.29, 6.36], [2.66, 0.23, 4.63], [7.93, 9.88, 9.79], [7.73, 2.49, 1.41], [1.64, 7.76, 3.78], [2.47, 7.81, 0.85]], "Hf": [[5.26, 0.23, 1.73], [0.34, 8.43, 9.02], [9.8, 5.17, 8.56], [4.61, 2.33, 9.91], [8.57, 4.44, 3.67], [5.6, 8.31, 7.51], [0.76, 2.72, 5.45]], "N": [[9.91, 9.57, 7.38], [1.89, 6.22, 4.86], [3.67, 0.66, 0.13], [1.35, 2.17, 1.38], [5.81, 2.18, 1.17], [0.62, 3.72, 9.23], [5.18, 5.61, 8.87], [7.6, 8.25, 5.69], [6.13, 0.94, 3.66], [3.13, 3.83, 9.75], [6.88, 6.01, 7.12], [4.37, 7.01, 6.47], [5.76, 8.95, 3.25], [1.16, 1.27, 3.95], [10.4, 3.97, 4.28], [4.85, 3.97, 3.59], [2.11, 2.92, 7.15], [0.94, 7.61, 1.97], [8.72, 1.98, 2.92], [2.28, 10.38, 6.33], [4.9, 4.17, 6.3], [7.29, 3.26, 4.8], [8.75, 8.79, 2.77], [7.42, 4.33, 1.83], [4.03, 8.84, 1.22], [4.33, 9.3, 8.69], [1.91, 9.15, 10.25], [8.0, 0.44, 5.4], [9.07, 6.29, 4.82]], "O": [[8.41, 3.8, 8.12], [9.38, 5.87, 1.7], [7.35, 8.72, 8.57], [0.33, 8.61, 4.75], [0.19, 6.56, 10.13], [4.37, 1.53, 7.98], [8.06, 5.47, 9.94], [10.16, 1.84, 6.89], [0.33, 10.47, 1.61], [3.84, 1.63, 5.28], [0.14, 4.83, 6.83], [4.72, 4.88, 0.86], [5.27, 9.85, 6.24], [6.87, 9.92, 0.7], [3.53, 1.25, 2.87], [2.96, 9.09, 3.76], [3.63, 6.78, 2.95], [2.53, 5.56, 7.84], [9.44, 9.09, 10.4], [1.27, 4.95, 1.4], [8.03, 0.71, 8.55], [9.53, 7.07, 8.0], [6.98, 7.02, 1.23], [1.48, 7.93, 7.35], [0.86, 0.81, 9.35], [6.34, 3.11, 9.17], [6.58, 5.73, 4.5], [3.01, 6.54, 10.4], [8.71, 2.22, 0.05], [2.37, 3.59, 3.67]], "Si": [[7.63, 1.62, 4.25], [2.08, 4.14, 8.35], [7.87, 5.72, 0.97], [3.6, 9.59, 10.17], [2.14, 2.21, 2.87], [5.11, 5.65, 7.16], [4.25, 8.32, 2.85], [7.53, 6.52, 5.61], [0.32, 6.21, 1.17], [5.92, 4.25, 4.91], [4.03, 5.37, 10.07]]}}, "density": {"method": "The volume that VASP's r²SCAN+rVV10 gave after the learned potential's quench.", "known_error": "It was 4% from the measured density (root mean square) in 45 oxide glasses and dense films.", "g_per_cm3": 4.39}, "thermal_conductivity": {"method": "Calculated by the harmonic theory of Allen and Feldman, in r²SCAN+rVV10 without spin, by our plane-wave PAW DFT code. That relaxed the cell's atoms again at its volume, to 0.003 eV/Å, and found its force constants by perturbation theory, at 500 eV and Γ. They were interpolated to 4×4×4 wavevectors, with the long-ranged forces of the Born charges. A mode's diffusivity sums its couplings to the others by the heat flux, and we gave that sum's delta function a Gaussian's standard deviation of 1.5 meV, which is four spacings of the lower half of the modes. The modes have Bose–Einstein statistics, and the structure is frozen at every temperature. Anharmonicity, the long free paths of sound waves, any electrons' heat and a film's interfaces are left out.", "known_error": "It usually reads low, and it failed its check on films. For about 55 bulk oxide glasses at room temperature, it gave a median 0.8 of the measured value, and 0.65 to 1.1 for eight in ten. About a quarter of those were measured as diffusivities, which we multiplied by our own heat capacities. For 19 oxide and nitride films the median was 0.8 too, but that range was 0.5 to 1.6, and it predicted the changes between one laboratory's films no better than assuming none. In–Zn and In–Ga–Zn oxides read 0.45 to 0.75, and no oxide of Hf or Zr could be checked. Other temperatures are nearly unchecked, and the cold values can be much lower still, as Si₃N₄'s was at 100 K.", "at_300_k_w_per_m_k": 0.995, "along_x_y_and_z_at_300_k_w_per_m_k": [1.01, 0.959, 1.02], "by_temperature_w_per_m_k": {"100 K": 0.387, "150 K": 0.606, "200 K": 0.774, "250 K": 0.901, "300 K": 0.995, "400 K": 1.12, "500 K": 1.19, "600 K": 1.24}}, "dielectric_response": {"method": "Perturbation theory in r²SCAN+rVV10 by our DFT code, on a shifted 2×2×2 mesh, with the ions' part from the harmonic modes at Γ. One soft mode can dominate that part in a cell.", "known_error": "These weren't themselves checked against measurements. In 356 oxide cells both constants were a median 2% above those of a method in VASP, whose static constant erred by about 25% against measured oxides. That one was 1.6 to 1.8 times too high for five of nine films with much La or Zr, and only 0.4 to 0.6 of the four highest measured constants, those of Nb₂O₅, SrTa₂O₆, LaLuO₃ and a bismuth borate.", "electronic_dielectric_constant": 3.83, "static_dielectric_constant": 11.5, "mean_born_charges_e": {"Al": 2.77, "Hf": 4.5, "N": -2.49, "O": -2.11, "Si": 3.15}}, "run_times": ["r²SCAN+rVV10 relaxation, perturbation theory with a field and Allen–Feldman sums in our DFT code (102 atoms): 485 s on 16 vCPUs (AMD EPYC)."]}